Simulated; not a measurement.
{"formula": "PtHg", "space_group": "P4/mmm", "property": "sound speeds, the Debye temperature, and rough estimates of the thermal conductivity", "method": {"name": "Christoffel's equation for sound, starting from the crystal as relaxed in OFR2", "program": "VASP 6.6.1", "run_in": "OFR2", "by_quantity": ["Debye temperature, longitudinal speed of sound, transverse speed of sound: OFR2, from the elastic constants"], "in_general": "The elastic constants, from strained cells in the ground state's own method, give the speeds and the Debye temperature. Cahill's model gives the conductivity of a glass, and Slack's formula a rough one for the crystal, with no scattering calculated and the anharmonicity guessed from Poisson's ratio. In our test on 51 measured crystals, with r²SCAN's elastic constants, Slack's was typically off by a factor of 2.6, either way. The ground state's own program gives the stresses. Our own scripts fit the elastic constants to them, and apply the published formulas."}, "structure": {"cell": {"a": 2.983, "c": 3.888}, "sites": [["Pt", "1a", 0, 0, 0], ["Hg", "1d", 0.5, 0.5, 0.5]], "relaxed_in": "OFR2", "starting_structure": "a measured one from the Crystallography Open Database"}, "values": {"longitudinal_sound_speed_of_a_polycrystal_in_km/s": 3.4, "shear_sound_speed_of_a_polycrystal_in_km/s": 1.37, "Debye_mean_of_the_sound_speeds_in_km/s": 1.55, "highest_sound_speed_in_any_direction_in_km/s": 3.54, "lowest_sound_speed_in_any_direction_in_km/s": 1.13, "acoustic_impedance_of_a_polycrystal_in_MRayl": 64.7, "Debye_temperature_from_the_elastic_constants_in_K": 178, "least_lattice_thermal_conductivity_at_300_K_by_Cahill's_model_in_W/(m_K)": 0.49, "lattice_thermal_conductivity_at_300_K_by_Slack's_formula_in_W/(m_K)": null}, "notes_on_the_results": {"notes": ["Sound, from the elastic constants by VASP's OFR2: in a polycrystal 3.40 km/s lengthwise and 1.37 in shear, from a bulk modulus of 173 GPa, a shear modulus of 35.7 GPa and a density of 19.00 g/cm³. Its acoustic impedance is 64.7 MRayl.", "The three waves' speeds in km/s are 3.54, 1.41 and 1.13 along a; 3.37, 1.41 and 1.41 along c. Over all directions they range from 1.13 to 3.54.", "Debye temperature: 178 K, from a mean speed of 1.55 km/s, which is over the single crystal's directions and weights the slowest waves most.", "Cahill's model gives 0.49 W/(m K) at 300 K for the conductivity that its lattice would have as a glass, which is roughly the least that it could have.", "In OFR2 it is a metal, whose electrons carry and scatter heat, so Slack's estimate is left out."]}, "run_times": {"this_calculation": ["The learned potential PET-OMat, finite-difference Hessian to precondition DFT's relaxation, 4 runs (2 atoms): 1 s each on 4 vCPUs (AMD EPYC), summing to 4 s.", "VASP, OFR2 relaxation in a fixed cell for the elastic constants, 4 runs (2 atoms, 15,309 k-points, 1 step): 3.9 to 18 min each on 32 vCPUs, summing to 41 min.", "Together these used 22 vCPU-hours."]}}